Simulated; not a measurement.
{"formula": "NaI", "space_group": "Fm-3m", "property": "sound speeds, the Debye temperature, and rough estimates of the thermal conductivity", "method": {"name": "Christoffel's equation for sound, starting from the crystal as relaxed in rVV10", "program": "VASP 6.6.1", "run_in": "rVV10", "by_quantity": ["Debye temperature, longitudinal speed of sound, transverse speed of sound: rVV10, from the elastic constants"], "in_general": "The elastic constants, from strained cells in the ground state's own method, give the speeds and the Debye temperature. Cahill's model gives the conductivity of a glass, and Slack's formula a rough one for the crystal, with no scattering calculated and the anharmonicity guessed from Poisson's ratio. In our test on 51 measured crystals, with r²SCAN's elastic constants, Slack's was typically off by a factor of 2.6, either way. The ground state's own program gives the stresses. Our own scripts fit the elastic constants to them, and apply the published formulas."}, "structure": {"cell": {"a": 6.447}, "sites": [["Na", "4a", 0, 0, 0], ["I", "4b", 0.5, 0.5, 0.5]], "relaxed_in": "rVV10", "starting_structure": "a measured one from the Crystallography Open Database"}, "values": {"longitudinal_sound_speed_of_a_polycrystal_in_km/s": 2.91, "shear_sound_speed_of_a_polycrystal_in_km/s": 1.62, "Debye_mean_of_the_sound_speeds_in_km/s": 1.78, "highest_sound_speed_in_any_direction_in_km/s": 3.21, "lowest_sound_speed_in_any_direction_in_km/s": 1.41, "acoustic_impedance_of_a_polycrystal_in_MRayl": 10.8, "Debye_temperature_from_the_elastic_constants_in_K": 165, "least_lattice_thermal_conductivity_at_300_K_by_Cahill's_model_in_W/(m_K)": 0.32, "lattice_thermal_conductivity_at_300_K_by_Slack's_formula_in_W/(m_K)": 2.7}, "notes_on_the_results": {"notes": ["Sound, from the elastic constants by VASP's rVV10: in a polycrystal 2.91 km/s lengthwise and 1.62 in shear, from a bulk modulus of 18.5 GPa, a shear modulus of 9.8 GPa and a density of 3.72 g/cm³. Its acoustic impedance is 10.8 MRayl.", "The three waves' speeds in km/s are 3.21, 1.41 and 1.41 along a. Over all directions they range from 1.41 to 3.21.", "Debye temperature: 165 K, from a mean speed of 1.78 km/s, which is over the single crystal's directions and weights the slowest waves most.", "Cahill's model gives 0.32 W/(m K) at 300 K for the conductivity that its lattice would have as a glass, which is roughly the least that it could have.", "Slack's formula gives 2.7 W/(m K) at 300 K, for 2 atoms in the primitive cell and a Grüneisen parameter of 1.63, which is only guessed from Poisson's ratio, 0.28. No scattering of phonons was calculated."]}, "run_times": {"this_calculation": ["The learned potential PET-OMat, finite-difference Hessian to precondition DFT's relaxation, 2 runs (2 atoms): 1 s each on 4 vCPUs (AMD EPYC).", "VASP, rVV10 relaxation in a fixed cell for the elastic constants, 2 runs (2 atoms, 7×7×7 k-mesh, 1 step): 19 to 21 s each on 16 vCPUs (AMD EPYC).", "Together these used 11 vCPU-minutes."]}}